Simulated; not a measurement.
{"material": "amorphous Ge₃₅As₂₈Se₃₇", "family": "selector and phase-change alloys", "design": {"base": "Ge", "second": "Se", "second_percent": 37, "third": "As", "third_percent": 28, "fourth": null, "fourth_percent": 0}, "nominal_atomic_percent": {"As": 28.0, "Ge": 35.0, "Se": 37.0}, "method": "One cell of this glass, which learned potentials quenched from the melt and DFT then relaxed. One cell's values scatter about the glass's. The melts were cooled under a load, which was chosen to bring six trial glasses near their measured densities. So fast a quench leaves more disorder than a real glass has, and the composition may really crystallise or unmix. VASP then calculated the cells in r²SCAN+rVV10 at one k-point, without spin. A learned potential proposes how the ions follow a strain or a field, and directions in which it slides are pinned. That can leave one cell's modulus a fifth too high. The moduli are Voigt's averages, an upper bound. Neighbours are counted within 0.4 Å of the sum of their covalent radii but not across four-membered rings, and their means are over the atoms. The mean bond length averages each kind of bond's median. The formation energy is from the elements' crystals and molecules, with no correction. The electrons' responses are plain r²SCAN's. The spectrum is of independent electrons on a finer mesh, with the empty bands raised by HSE06's shift. Tauc's line is fitted where α is 100,000 to 400,000 per cm. The index is at 1550 nm, from that spectrum alone. The index leaves out the defects' absorption, below the Tauc gap or under 0.25 eV in r²SCAN. A nearly gapless cell's index can be a fifth from the others'.", "check_against_measurements": {"summary": "Against measurements on chalcogenide films and glasses, this method's mean error, and its root-mean-square error in a change, were: density 3% low and 4% (32 cases, and 1 with no value); Young's modulus 14% low and 20% (32 cases); index 7% high and 11% (18 cases); dielectric constant κ 4% high and 24% (8 cases, and 2 with no value); Tauc gap 22% low and 29% (27 cases). Over amorphous materials of all sorts, they were 1% high and 2% for 50 bond lengths, and 1% high and 13% for 53 coordination numbers. Between like materials the Tauc gap did no better than predicting no change. There were too few cases to judge dielectric constant κ. No formation energy or thermal conductivity was compared.", "properties": {"density": {"bar": "met", "least_change_taken_as_resolved": "10%"}, "Young's modulus": {"bar": "missed, with an error in a change of 20%, against a bar of 13% and 44% for predicting no change", "least_change_taken_as_resolved": "22%"}, "refractive index": {"bar": "missed, with an error in a change of 11%, against a bar of 3.5% and 22% for predicting no change", "least_change_taken_as_resolved": "13%"}, "mean bond length": {"bar": "missed, with an error in a change of 2.7% among films, against a bar of 2% and 22% for predicting no change", "least_change_taken_as_resolved": "4%"}, "mean coordination number": {"bar": "missed, with an error in a change of 13% (15% among films), against a bar of 10% and 69% for predicting no change", "least_change_taken_as_resolved": "17%"}}, "failed": {"Tauc gap, between like materials": "an error in a change of 29%, against a bar of 9% and 24% for predicting no change"}}, "atoms_in_the_cell": {"As": 28, "Ge": 35, "Se": 37}, "density_g_per_cm3": 4.673, "youngs_modulus_gpa": 24.752, "mean_coordination": 2.98, "mean_bond_length_angstrom": 2.455, "formation_energy_ev_per_atom": -0.045, "static_dielectric_constant": 14.342, "refractive_index": 3.518, "tauc_gap_ev": 0.842, "bulk_modulus_gpa": 20.29, "shear_modulus_gpa": 9.544, "electronic_dielectric_constant": 10.489, "hse06_gap_between_levels_at_gamma_ev": 0.78, "failures": [], "structure_from_the_learned_potential": {"cubic_cell_side_angstrom": 13.845, "positions_angstrom": {"As": [[7.484, 12.584, 8.822], [3.47, 6.0, 11.88], [1.066, 2.229, 7.359], [11.544, 3.697, 11.999], [11.244, 1.849, 8.853], [7.145, 13.576, 11.09], [0.408, 12.393, 0.486], [10.242, 10.494, 7.072], [5.725, 13.643, 1.286], [3.024, 10.265, 13.628], [6.234, 4.264, 7.584], [8.162, 8.237, 12.287], [5.314, 6.788, 10.44], [2.932, 4.094, 10.38], [7.23, 10.253, 13.536], [2.438, 11.69, 1.706], [8.87, 2.04, 9.567], [9.927, 11.967, 9.008], [4.524, 5.945, 8.219], [8.905, 12.456, 12.437], [6.301, 10.451, 9.477], [13.029, 13.471, 2.333], [1.232, 6.045, 8.291], [13.619, 6.307, 10.237], [4.864, 10.028, 3.211], [13.377, 6.238, 6.485], [8.46, 9.594, 10.212], [11.371, 3.252, 0.608]], "Ge": [[6.782, 6.927, 2.418], [10.002, 5.732, 3.291], [2.34, 1.261, 9.483], [3.517, 12.295, 7.444], [6.022, 11.446, 11.694], [5.207, 2.858, 10.912], [0.491, 1.707, 2.543], [10.611, 8.709, 12.851], [13.759, 2.874, 0.514], [7.19, 5.339, 5.565], [11.325, 0.739, 0.888], [3.972, 3.289, 1.74], [8.003, 0.087, 0.379], [5.14, 9.463, 0.812], [0.626, 13.684, 6.719], [6.244, 12.042, 3.121], [1.504, 7.527, 11.492], [2.232, 3.034, 12.401], [12.333, 5.235, 2.357], [6.665, 1.476, 4.909], [8.56, 4.694, 9.673], [4.786, 2.547, 6.388], [1.825, 9.886, 3.414], [13.183, 3.754, 6.335], [9.761, 2.068, 11.782], [8.024, 7.681, 5.858], [13.058, 10.321, 0.931], [8.14, 11.686, 6.067], [12.379, 8.239, 9.402], [13.531, 7.378, 3.19], [0.242, 8.297, 13.635], [9.012, 8.62, 8.0], [6.974, 8.913, 3.937], [1.68, 8.498, 8.177], [10.663, 13.751, 7.47]], "Se": [[13.075, 9.892, 3.324], [13.418, 9.529, 7.648], [11.939, 9.799, 11.15], [5.292, 8.073, 7.345], [9.518, 13.841, 2.191], [10.702, 10.466, 0.616], [4.238, 2.103, 13.262], [4.439, 0.895, 8.188], [5.469, 5.585, 3.932], [8.413, 10.869, 3.526], [3.321, 9.105, 6.504], [1.4, 4.662, 0.134], [2.401, 9.371, 10.27], [6.096, 1.918, 2.429], [2.561, 3.464, 6.009], [5.586, 13.112, 5.117], [9.169, 0.048, 5.636], [3.838, 12.11, 12.299], [1.633, 7.682, 1.701], [5.168, 7.104, 0.685], [0.455, 1.464, 12.47], [2.759, 1.41, 2.858], [10.595, 6.942, 8.527], [10.989, 13.794, 12.326], [8.924, 4.023, 4.601], [6.561, 4.941, 11.394], [11.003, 3.543, 7.215], [1.231, 6.72, 4.908], [12.805, 3.061, 3.993], [8.112, 2.367, 13.469], [1.291, 12.837, 8.88], [10.112, 7.728, 4.618], [9.789, 5.259, 11.806], [2.238, 12.701, 5.343], [12.379, 13.085, 5.914], [12.072, 6.924, 13.711], [8.636, 5.983, 1.339]]}}, "structure_relaxed_by_dft": {"cubic_cell_side_angstrom": 13.903, "positions_angstrom": {"As": [[7.55, 12.759, 8.798], [3.441, 6.108, 11.977], [1.236, 2.263, 8.229], [11.527, 3.828, 11.982], [11.151, 1.958, 8.915], [7.183, 13.7, 11.082], [0.498, 12.508, 0.415], [10.35, 10.664, 7.041], [5.769, 13.72, 1.297], [3.084, 10.322, 13.664], [6.267, 4.247, 7.724], [8.22, 8.306, 12.204], [5.328, 6.796, 10.499], [2.885, 4.255, 10.456], [7.265, 10.29, 13.452], [2.451, 11.72, 1.707], [8.775, 2.155, 9.626], [10.005, 12.141, 9.0], [4.494, 5.886, 8.3], [8.913, 12.574, 12.477], [6.366, 10.58, 9.362], [13.138, 13.569, 2.258], [1.214, 6.063, 8.129], [13.724, 6.377, 10.129], [4.967, 10.061, 3.146], [13.461, 5.961, 6.253], [8.513, 9.734, 10.161], [11.406, 3.33, 0.542]], "Ge": [[6.824, 6.902, 2.478], [9.963, 5.554, 3.477], [2.773, 0.997, 9.87], [3.481, 12.246, 7.687], [6.07, 11.515, 11.625], [5.03, 2.835, 10.965], [0.41, 1.8, 2.514], [10.709, 8.812, 12.702], [13.806, 2.931, 0.449], [7.14, 5.383, 5.721], [11.377, 0.787, 0.86], [3.945, 3.396, 1.705], [8.034, 0.147, 0.38], [5.226, 9.49, 0.759], [0.697, 0.034, 7.303], [6.323, 12.094, 3.137], [1.538, 7.646, 11.397], [2.21, 3.076, 12.431], [12.231, 4.922, 2.514], [6.648, 1.41, 4.937], [8.485, 4.771, 9.75], [4.846, 2.383, 6.627], [1.729, 9.787, 3.28], [13.341, 3.415, 6.39], [9.735, 2.174, 11.828], [8.02, 7.726, 5.927], [13.131, 10.451, 0.815], [8.208, 11.679, 6.095], [12.496, 8.327, 9.301], [13.596, 7.194, 3.146], [0.243, 8.464, 13.518], [9.12, 8.758, 7.976], [7.053, 8.924, 3.926], [1.685, 8.485, 7.966], [10.66, 0.065, 7.454]], "Se": [[13.161, 10.024, 3.183], [13.542, 9.643, 7.567], [11.962, 9.955, 10.973], [5.191, 8.076, 7.457], [9.571, 0.074, 2.175], [10.773, 10.551, 0.438], [4.158, 2.048, 13.35], [4.743, 0.623, 8.367], [5.458, 5.633, 4.031], [8.497, 10.88, 3.545], [3.324, 8.861, 6.207], [1.441, 4.712, 0.156], [2.605, 9.307, 10.04], [6.038, 1.962, 2.421], [2.604, 3.246, 6.531], [5.482, 13.135, 5.058], [9.165, 0.037, 5.607], [3.907, 12.173, 12.342], [1.583, 7.735, 1.549], [5.251, 7.114, 0.699], [0.361, 1.579, 12.405], [2.674, 1.662, 3.008], [10.652, 7.043, 8.541], [10.996, 0.069, 12.349], [8.854, 3.961, 4.889], [6.485, 4.89, 11.457], [11.264, 3.89, 7.565], [1.316, 6.132, 4.597], [12.51, 2.838, 3.878], [8.088, 2.43, 13.536], [1.453, 12.8, 9.34], [10.095, 7.654, 4.627], [9.731, 5.358, 11.909], [2.165, 12.976, 5.74], [12.589, 13.336, 6.211], [12.162, 7.059, 13.524], [8.639, 5.801, 1.481]]}}, "run_times": ["melt and quench on a learned NEP in LAMMPS, and an anneal on PET-MAD-S 1.6, 6 runs (100 atoms): 1,130 to 1,218 s each on 4 vCPUs (AMD EPYC).", "r²SCAN+rVV10 relaxation in VASP, 6 runs (100 atoms): 415 to 1,268 s each on 16 vCPUs (AMD EPYC).", "r²SCAN response to a field in VASP, 4 runs (100 atoms): 1,187 to 5,014 s each on 16 vCPUs (AMD EPYC, Intel Xeon).", "r²SCAN+rVV10 force constants in VASP, 4 runs (100 atoms): 465 to 720 s each on 16 vCPUs (AMD EPYC, Intel Xeon).", "r²SCAN+rVV10 elastic constants in VASP, 6 runs (100 atoms): 629 to 1,464 s each on 16 vCPUs (AMD EPYC, Intel Xeon).", "HSE06 levels in VASP, 4 runs (100 atoms): 105 to 282 s each on 16 vCPUs (AMD EPYC, Intel Xeon).", "r²SCAN optical spectrum in VASP, 4 runs (100 atoms): 333 to 699 s each on 16 vCPUs (AMD EPYC)."]}